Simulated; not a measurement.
{"formula": "YAlO3", "space_group": "P6_3/mmc", "property": "relaxed structure and ground state", "method": {"name": "r²SCAN0", "program": "dft", "in_general": "The crystal is relaxed with density functional theory in a plane-wave PAW code, using r²SCAN0, a hybrid of r²SCAN with a quarter of exact exchange, with spin. DFT starts from a learned potential's guess (PET-MAD or PET-OMat) where that lies near the starting structure, and from the starting structure too where the guess goes far. A few collinear magnetic orders are tried wherever a moment survives, and the relaxation keeps the starting symmetry unless such an order lowers it. All this is at 0 K, for perfectly ordered crystals, without zero-point energy, spin–orbit coupling, a Hubbard U or long-range dispersion forces. Here r²SCAN relaxes each crystal first and searches its magnetic orders. r²SCAN0 then relaxes it again on a coarser k-mesh, and its energy is corrected to the usual mesh by the change that r²SCAN shows between the two. In HSE06, where we tested it, that leaves an error of about 2 meV per atom in an insulator, and up to 20 in a metal. Where both functionals give a crystal no moments and a gap of over 0.15 eV, and r²SCAN shows that the coarser mesh displaces its structure, that is corrected in the same way.", "caveats": ["This hexagonal YAlO₃ follows an early report. A later study finds that compound to hold carbonate."]}, "structure": {"cell": {"a": 3.442, "c": 11.287}, "sites": [["Y", "2a", 0, 0, 0], ["Al", "2c", "1/3", "2/3", 0.25], ["O", "2b", 0, 0, 0.25], ["O", "4f", "1/3", "2/3", 0.0916]], "relaxed_in": "r²SCAN0", "starting_structure": "a calculated one from the Materials Project", "before_relaxation": {"space_group": "P6_3/mmc", "cell": {"a": 3.489, "c": 11.484}, "sites": [["Y", "2a", 0, 0, 0], ["Al", "2c", "1/3", "2/3", 0.25], ["O", "2b", 0, 0, 0.25], ["O", "4f", "1/3", "2/3", 0.0917]]}}, "values": {"volume_Å3_per_atom": 11.58, "density_g_per_cm3": 4.7, "formation_energy_eV_per_atom": -3.586, "band_gap_eV": 6.61, "least_direct_gap_eV": 6.97, "magnetic_order": "none"}, "notes_on_the_results": {"notes": ["Relaxed YAlO₃: space group P6_3/mmc, 10 atoms in the primitive cell, 11.58 Å³ per atom, 4.70 g/cm³", "Neighbours: Y has 8 O (6 at 2.24 and 2 at 2.82 Å). Al has 5 O (2 at 1.79 and 3 at 1.99 Å) [AlO₅ trigonal bipyramid]. O1 has 3 Al at 1.99 Å and 2 Y at 2.82 Å. O2 has 1 Al at 1.79 Å and 3 Y at 2.24 Å. The shortest Y–Y distance is 3.44 Å, Al–Al 3.44 Å and Y–Al 3.45 Å.", "Formation energy: −3.586 eV per atom, from hcp Y (space group P6_3/mmc, antiferromagnetic in the lowest state that our search found in r²SCAN0, unlike the real metal), fcc Al (space group Fm-3m) and O₂ molecules.", "Magnetism: no moments.", "r²SCAN had relaxed the crystal to 11.75 Å³ per atom.", "Band gap (r²SCAN0): 6.61 eV, indirect, from K to Γ. The least direct gap is 6.97 eV, at Γ. On this structure r²SCAN's gap is 4.47 eV, and its least direct gap is 4.81 eV."]}, "run_times": {"this_calculation": ["The learned potential PET-MAD, first guess at the structure, which DFT may not use (10 atoms): 9 s on 4 vCPUs (Intel Xeon).", "r²SCAN single point, 4 runs (10 atoms): from 5 s (484 k-points) to 14 s (98 k-points, spin-polarised) on 4 vCPUs, summing to 33 s.", "r²SCAN relaxation (10 atoms, 98 k-points, 5 steps): 5 s on 4 vCPUs (AMD EPYC).", "r²SCAN0 relaxation (10 atoms, 50 k-points, 5 steps): 18 s on 16 vCPUs (Intel Xeon).", "r²SCAN single point with band energies, 2 runs (10 atoms, 98 k-points): 5 s (bands at 6 k-points) and 9 s (bands at 58 k-points) on 4 vCPUs (AMD EPYC).", "r²SCAN0 single point with band energies (10 atoms, 72 k-points, bands at 1 k-point): 7 s on 16 vCPUs (AMD EPYC).", "Together these used 11 vCPU-minutes."]}}